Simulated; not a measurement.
{"material": "MoNi₄ on Ge(110)", "family": "metallic compounds on silicon and germanium", "design": {"semiconductor": "Ge", "face": "(110)", "contact": "MoNi4"}, "name": "MoNi₄ on Ge(110)", "semiconductor": "Ge", "semiconductor_face": "(110)", "contact": "MoNi4", "contact_structure": "relaxed from COD 1523776", "contact_space_group": "I4/m", "spin": "none, so any magnetic order is left out", "terminating_element": null, "segregated_element": null, "method": "Periodic cells of alternating semiconductor and contact, each with two interfaces and its own orientation of the contact, which takes the strain. The learned potential PET-MAD chose each cell's endings and arrangement. Our DFT code then relaxed all but the semiconductor's middle in r²SCAN (PAW, 480 eV). A barrier joins r²SCAN's Fermi level to the bulk's HSE06 band edges through the electrostatic potential in that middle, with spin–orbit coupling in the valence edge. It and the interface energy are means of the cell's two interfaces. The interface energy is against the bulk semiconductor and the strained contact, whose strain energy is the learned potential's, at the chemical potentials given, which are in the middle of any range that is left free, and against the pure element for any added atoms. That with no reservoir has each cell at the potentials that favour it least, of those that the two crystals allow. A relaxation has settled once its forces are under 0.12 eV/Å and the next step promises under 0.03 eV, or once they are under 0.35 eV/Å and two steps have gained under 0.03 eV.", "check_against_measurements": {"summary": "This method failed its comparison with measurements on such contacts. Against published barriers of 12 compound contacts on Si and Ge, half of them sputtered nitrides and most with one reading, it was 0.30 eV off (root mean square). The difference between two contacts was 0.36 eV off, which is worse than the 0.26 eV of predicting none, and had the right sign in only 7 of 18 pairs that differ by 0.2 eV or more. Three of the nitrides, including the worst miss, had an amorphous layer at the interface, which the calculation lacks, but it fails without them too. SiGe and interface energies are unchecked. So these values are this method's, and aren't known to be a real contact's.", "properties": {}}, "known_limit": "In the comparison with measurements, six of the seven contacts on Ge whose electron barriers were calculated under 0.35 eV measure 0.49 to 0.60 eV. So a low calculated electron barrier on Ge, or a high one for holes, is probably not a real contact's.", "notes": ["every interface is clean and at 0 K; the search lets the outer 3 to 4 Å of each crystal mix, which for a reactive metal can take up most or all of the contact, as that may be only 11 Å thick", "the search is short and can miss the lowest arrangement, and the barriers have no image lowering or band bending", "the k-mesh is shifted to leave out the zone's centre, so states at a band's very edge aren't sampled; a negative barrier means that the Fermi level lies in the band, and its size is rough", "VASP supplied the band edges' small steps from the k-mesh to the true extrema, and the spin–orbit shift"], "caution": "Some of these results are doubtful; see the notes after them.", "electron_barrier_eV": 0.57, "hole_barrier_eV": 0.08, "hse06_band_gap_eV": 0.65, "interface_energy_J_per_m2": 0.52, "interface_energy_with_no_reservoir_J_per_m2": 0.56, "values_are": "means over the cells", "cells_without_a_result": 0, "barrier_standard_error_eV": 0.1, "barrier_standard_error_is": "from the 0.14 eV by which such a contact's cells usually scatter", "chemical_potentials_against_the_elements_eV": {"Ge": 0.0, "Mo": -0.09, "Ni": -0.02}, "cells": [{"contact_face": "(110)", "contact_strains_percent": [1.8, -1.0], "area_angstrom2": 113.9, "formula": "Ge130Mo24Ni122", "electron_barrier_eV": 0.57, "hole_barrier_eV": 0.08, "interface_energy_J_per_m2": 0.4, "k_mesh": [4, 2, 1], "largest_force_eV_per_angstrom": 0.037, "relaxation_settled": true, "thickest_mixed_layer_angstrom": 1.5, "contact_atoms": 146, "contact_atoms_over_3.6_angstrom_from_the_semiconductors": 80, "structure_from_the_learned_potential": {"lattice_angstrom": [[-8.027, 5.676, 0.0], [-4.013, -11.351, 0.0], [0.241, -6.829, 39.762]], "species": ["Mo", "Mo", "Mo", "Mo", "Mo", "Mo", "Mo", "Mo", "Ni", "Ni", "Ni", "Ni", "Ni", "Ni", "Ni", "Ni", "Ni", "Ni", "Ni", "Ni", "Ni", "Ni", "Ni", "Ge", "Ni", "Ni", "Ni", "Ni", "Ni", "Ni", "Ni", "Ni", "Ge", "Ge", "Ni", "Ge", "Ni", "Ni", "Ni", "Ge", "Ge", "Ge", "Ge", "Ge", "Ge", "Ge", "Ge", "Ge", "Ge", "Ge", "Ge", "Ge", "Ge", "Ge", "Ge", "Ge", "Ge", "Ge", "Ge", "Ge", "Ge", "Ge", "Ge", "Ge", "Ge", "Ge", "Ge", "Ge", "Ge", "Ge", "Ge", "Ge", "Ge", "Ge", "Ge", "Ge", "Ge", "Ge", "Ge", "Ge", "Ge", "Ge", "Ge", "Ge", "Ge", "Ge", "Ge", "Ge", "Ge", "Ge", "Ge", "Ge", "Ge", "Ge", "Ge", "Ge", "Ge", "Ge", "Ge", "Ge", "Ge", "Ge", "Ge", "Ge", "Ge", "Ge", "Ge", "Ge", "Ge", "Ge", "Ge", "Ge", "Ge", "Ge", "Ge", "Ge", "Ge", "Ge", "Ge", "Ge", "Ge", "Ge", "Ge", "Ge", "Ge", "Ge", "Ge", "Ge", "Ge", "Ge", "Ge", "Ge", "Ge", "Ge", "Ge", "Ge", "Ge", "Ge", "Ge", "Ge", "Ge", "Ge", "Ge", "Ge", "Ge", "Ge", "Ge", "Ge", "Ge", "Ge", "Ge", "Ge", "Ge", "Ge", "Ge", "Ge", "Ge", "Ge", "Ge", "Ge", "Ge", "Ge", "Ge", "Ge", "Ni", "Ni", "Ni", "Ni", "Ni", "Ni", "Ni", "Ni", "Ni", "Ni", "Ni", "Ge", "Ni", "Ni", "Ni", "Ni", "Ni", "Ni", "Ni", "Ni", "Ni", "Ni", "Ni", "Ni", "Ni", "Ni", "Ni", "Ni", "Ni", "Ni", "Ni", "Ni", "Mo", "Mo", "Mo", "Mo", "Mo", "Mo", "Mo", "Mo", "Ni", "Ni", "Ni", "Ni", "Ni", "Ni", "Ni", "Ni", "Ni", "Ni", "Ni", "Ni", "Ni", "Ni", "Ni", "Ni", "Ni", "Ni", "Ni", "Ni", "Ni", "Ni", "Ni", "Ni", "Ni", "Ni", "Ni", "Ni", "Ni", "Ni", "Ni", "Ni", "Mo", "Mo", "Mo", "Mo", "Mo", "Mo", "Mo", "Mo", "Ni", "Ni", "Ni", "Ni", "Ni", "Ni", "Ni", "Ni", "Ni", "Ni", "Ni", "Ni", "Ni", "Ni", "Ni", "Ni", "Ni", "Ni", "Ni", "Ni", "Ni", "Ni", "Ni", "Ni", "Ni", "Ni", "Ni", "Ni", "Ni", "Ni", "Ni", "Ni"], "cartesian_positions_angstrom": [[-5.68, 0.46, -15.898], [-9.21, 1.191, -15.904], [-10.686, -6.61, -15.886], [-4.698, -3.756, -15.915], [-3.66, -8.049, -15.873], [-8.226, -3.051, -15.888], [-7.205, -7.326, -15.871], [-2.163, -0.235, -15.859], [-6.738, -4.969, -15.172], [-5.723, -9.213, -15.108], [-4.232, -1.424, -15.106], [-3.236, -5.682, -15.103], [-7.803, -0.719, -15.04], [-5.209, 2.792, -15.019], [-8.72, 3.5, -15.032], [-10.26, -4.265, -14.979], [-2.781, -3.347, -14.381], [-6.331, -2.617, -14.349], [-8.801, -6.181, -14.243], [-3.83, 0.898, -14.232], [-5.238, -6.917, -14.248], [-9.8, -1.896, -14.227], [-0.215, 0.146, -14.209], [-7.301, 1.606, -13.925], [-5.984, -0.365, -13.488], [-6.76, 3.869, -13.481], [-4.859, -4.554, -13.492], [-8.276, -3.877, -13.446], [-9.362, 0.518, -13.43], [-2.321, -1.046, -13.374], [-7.307, -8.116, -13.368], [-3.837, -8.78, -13.291], [-1.858, 1.271, -12.946], [-6.846, -5.715, -12.944], [-4.374, -2.278, -12.842], [-3.353, -6.312, -12.772], [-10.401, -5.148, -12.564], [-5.372, 1.982, -12.506], [-8.057, -1.406, -12.48], [-2.284, -3.167, -12.156], [-8.387, 4.552, -12.1], [-4.172, -0.145, -12.092], [-9.839, -2.91, -12.024], [-6.396, -2.941, -12.009], [-8.999, -7.15, -11.958], [-5.488, -7.912, -11.674], [-7.972, -0.156, -10.46], [-6.094, 1.535, -10.28], [-4.018, -5.767, -10.236], [-1.95, -4.366, -10.046], [-6.061, -4.341, -10.012], [-8.103, -5.791, -9.992], [-10.034, -4.278, -9.951], [-4.071, -11.291, -9.95], [-5.994, -9.779, -9.926], [-4.045, 0.26, -9.729], [-8.0, -1.324, -8.168], [-6.071, 2.784, -8.103], [-1.993, -2.879, -8.063], [-3.982, -7.04, -8.068], [-6.055, -2.848, -8.037], [-8.034, 4.239, -8.007], [-4.009, -1.474, -8.009], [-9.997, -2.774, -8.0], [-8.072, -7.151, -7.972], [-5.985, -8.428, -7.923], [-6.02, -4.257, -6.02], [-6.02, 1.419, -6.02], [-2.007, -4.257, -6.02], [-2.007, 1.419, -6.02], [-10.033, -4.257, -6.02], [-4.013, 0.0, -6.02], [-8.027, -5.676, -6.02], [0.0, 0.0, -6.02], [-4.013, -5.676, -6.02], [-8.027, 0.0, -6.02], [-4.013, -1.419, -4.013], [-8.027, -7.095, -4.013], [-8.027, 4.257, -4.013], [-4.013, -7.095, -4.013], [-8.027, -1.419, -4.013], [-6.02, -8.514, -4.013], [-6.02, -2.838, -4.013], [-10.033, -2.838, -4.013], [-2.007, -2.838, -4.013], [-6.02, 2.838, -4.013], [-2.007, 1.419, -2.007], [-6.02, -4.257, -2.007], [-10.033, -4.257, -2.007], [-2.007, -4.257, -2.007], [-6.02, 1.419, -2.007], [-4.013, -5.676, -2.007], [-4.013, 0.0, -2.007], [-8.027, 0.0, -2.007], [0.0, 0.0, -2.007], [-8.027, -5.676, -2.007], [-4.013, -7.095, 0.0], [-4.013, -1.419, 0.0], [-8.027, -1.419, 0.0], [-8.027, 4.257, 0.0], [-8.027, -7.095, 0.0], [-2.007, -2.838, 0.0], [-6.02, -8.514, 0.0], [-6.02, 2.838, 0.0], [-10.033, -2.838, 0.0], [-6.02, -2.838, 0.0], [-2.007, -4.257, 2.007], [-2.007, 1.419, 2.007], [-6.02, 1.419, 2.007], [-10.033, -4.257, 2.007], [-6.02, -4.257, 2.007], [0.0, 0.0, 2.007], [-4.013, -5.676, 2.007], [-8.027, -5.676, 2.007], [-8.027, 0.0, 2.007], [-4.013, 0.0, 2.007], [-8.027, 4.257, 4.013], [-4.013, -7.095, 4.013], [-8.027, -7.095, 4.013], [-8.027, -1.419, 4.013], [-4.013, -1.419, 4.013], [-10.033, -2.838, 4.013], [-2.007, -2.838, 4.013], [-6.02, -2.838, 4.013], [-6.02, 2.838, 4.013], [-6.02, -8.514, 4.013], [-10.033, -4.257, 6.02], [-2.007, -4.257, 6.02], [-6.02, -4.257, 6.02], [-6.02, 1.419, 6.02], [-2.007, 1.419, 6.02], [-8.027, 0.0, 6.02], [0.0, 0.0, 6.02], [-4.013, 0.0, 6.02], [-8.027, -5.676, 6.02], [-4.013, -5.676, 6.02], [-6.012, -8.455, 7.998], [-8.039, -7.094, 8.011], [-6.014, 2.828, 8.013], [-4.0, -1.468, 8.025], [-8.032, -1.452, 8.023], [-10.072, -2.816, 8.029], [-1.982, -2.856, 8.041], [-8.004, 4.235, 8.049], [-6.009, -2.846, 8.046], [-4.009, -7.031, 8.056], [-2.046, 1.265, 9.808], [-8.046, -5.478, 9.835], [-5.998, 1.246, 9.88], [-1.946, -4.269, 10.075], [-8.034, -0.106, 10.094], [-4.032, -5.577, 10.082], [-0.059, -0.116, 10.125], [-4.038, -0.187, 10.13], [-10.1, -4.089, 10.147], [-6.029, -4.089, 10.183], [-3.62, -7.084, 11.993], [-7.435, -6.366, 12.024], [-8.149, -1.749, 12.065], [-4.652, -2.343, 12.095], [-1.193, -3.046, 12.136], [-5.716, 1.953, 12.188], [-2.167, 1.303, 12.237], [-10.714, -5.351, 12.351], [-10.089, -3.069, 12.385], [-6.657, -3.647, 12.477], [-0.742, -0.745, 12.5], [-3.257, -4.366, 12.543], [-4.188, -0.086, 12.588], [-7.762, 0.592, 12.675], [-5.733, -7.772, 12.809], [-9.372, -7.193, 12.899], [-9.826, -0.629, 13.435], [-6.277, -1.272, 13.49], [-2.771, -1.976, 13.505], [-5.288, -5.436, 13.506], [-8.711, -4.852, 13.515], [-4.254, -9.728, 13.544], [-7.363, 2.974, 13.538], [-3.806, 2.327, 13.542], [-9.395, 1.683, 14.308], [-8.33, -2.553, 14.292], [-4.825, -3.208, 14.308], [-5.848, 0.996, 14.324], [-2.327, 0.299, 14.34], [-3.811, -7.492, 14.344], [-7.368, -6.777, 14.399], [-10.924, -6.111, 14.472], [-3.39, -5.143, 15.068], [-10.372, -3.719, 15.071], [-7.915, -0.18, 15.07], [-6.876, -4.414, 15.086], [-4.382, -0.87, 15.08], [-0.912, -1.597, 15.105], [-5.896, -8.684, 15.134], [-5.427, 3.351, 15.177], [-9.936, -1.391, 15.883], [-6.444, -2.084, 15.897], [-7.48, 2.147, 15.918], [-2.935, -2.807, 15.914], [-3.946, 1.443, 15.926], [-8.96, -5.639, 15.932], [-4.458, -10.604, 15.944], [-5.44, -6.383, 15.997], [-3.971, -8.282, 16.709], [-7.519, -7.573, 16.741], [-2.494, -0.471, 16.72], [-7.02, 4.48, 16.771], [-6.008, 0.24, 16.706], [-4.993, -4.014, 16.71], [-9.522, 0.942, 16.712], [-8.498, -3.307, 16.699], [-3.522, -5.921, 17.514], [-7.051, -5.206, 17.522], [-6.051, -9.462, 17.53], [-10.557, -4.496, 17.515], [-5.558, 2.58, 17.541], [-4.544, -1.66, 17.511], [-1.039, -2.376, 17.527], [-8.052, -0.949, 17.508], [-5.594, -7.146, 18.32], [-9.114, -6.432, 18.307], [-4.099, 0.664, 18.301], [-0.588, -0.046, 18.311], [-7.614, 1.372, 18.305], [-6.599, -2.88, 18.289], [-3.092, -3.594, 18.3], [-10.103, -2.167, 18.285], [-5.14, -4.785, 19.094], [-8.651, -4.068, 19.089], [-7.661, -8.33, 19.106], [-4.131, -9.036, 19.091], [-7.157, 3.728, 19.118], [-6.15, -0.526, 19.092], [-2.641, -1.234, 19.103], [-9.655, 0.184, 19.105], [-7.205, -5.992, 19.905], [-10.712, -5.28, 19.896], [-5.706, 1.806, 19.911], [-2.191, 1.108, 19.896], [-1.188, -3.153, 19.91], [-8.202, -1.737, 19.9], [-4.694, -2.45, 19.9], [-3.677, -6.703, 19.903], [-5.75, -7.912, 20.709], [-9.264, -7.202, 20.716], [-4.253, -0.111, 20.711], [-0.734, -0.816, 20.718], [-7.759, 0.595, 20.722], [-6.747, -3.659, 20.715], [-3.24, -4.37, 20.721], [-10.257, -2.943, 20.704], [-5.293, -5.556, 21.509], [-8.796, -4.84, 21.501], [-3.803, 2.25, 21.506], [-4.288, -9.803, 21.495], [-7.302, 2.951, 21.522], [-6.297, -1.306, 21.506], [-2.792, -2.012, 21.522], [-9.801, -0.599, 21.529], [-7.353, -6.777, 22.287], [-10.86, -6.056, 22.275], [-5.862, 1.014, 22.303], [-2.348, 0.333, 22.257], [-9.358, 1.738, 22.287], [-8.343, -2.524, 22.304], [-4.843, -3.238, 22.307], [-3.843, -7.477, 22.285], [-6.888, -4.437, 23.134], [-10.394, -3.694, 23.074], [-5.405, 3.381, 23.097], [-5.916, -8.673, 23.075], [-0.876, -1.596, 23.093], [-7.892, -0.181, 23.128], [-4.404, -0.87, 23.102], [-3.384, -5.142, 23.119]]}, "structure_relaxed_in_r2scan": {"lattice_angstrom": [[-8.027, 5.676, 0.0], [-4.013, -11.351, 0.0], [0.239, -6.825, 39.743]], "species": ["Mo", "Mo", "Mo", "Mo", "Mo", "Mo", "Mo", "Mo", "Ni", "Ni", "Ni", "Ni", "Ni", "Ni", "Ni", "Ni", "Ni", "Ni", "Ni", "Ni", "Ni", "Ni", "Ni", "Ge", "Ni", "Ni", "Ni", "Ni", "Ni", "Ni", "Ni", "Ni", "Ge", "Ge", "Ni", "Ge", "Ni", "Ni", "Ni", "Ge", "Ge", "Ge", "Ge", "Ge", "Ge", "Ge", "Ge", "Ge", "Ge", "Ge", "Ge", "Ge", "Ge", "Ge", "Ge", "Ge", "Ge", "Ge", "Ge", "Ge", "Ge", "Ge", "Ge", "Ge", "Ge", "Ge", "Ge", "Ge", "Ge", "Ge", "Ge", "Ge", "Ge", "Ge", "Ge", "Ge", "Ge", "Ge", "Ge", "Ge", "Ge", "Ge", "Ge", "Ge", "Ge", "Ge", "Ge", "Ge", "Ge", "Ge", "Ge", "Ge", "Ge", "Ge", "Ge", "Ge", "Ge", "Ge", "Ge", "Ge", "Ge", "Ge", "Ge", "Ge", "Ge", "Ge", "Ge", "Ge", "Ge", "Ge", "Ge", "Ge", "Ge", "Ge", "Ge", "Ge", "Ge", "Ge", "Ge", "Ge", "Ge", "Ge", "Ge", "Ge", "Ge", "Ge", "Ge", "Ge", "Ge", "Ge", "Ge", "Ge", "Ge", "Ge", "Ge", "Ge", "Ge", "Ge", "Ge", "Ge", "Ge", "Ge", "Ge", "Ge", "Ge", "Ge", "Ge", "Ge", "Ge", "Ge", "Ge", "Ge", "Ge", "Ge", "Ge", "Ge", "Ge", "Ge", "Ge", "Ge", "Ge", "Ge", "Ge", "Ge", "Ni", "Ni", "Ni", "Ni", "Ni", "Ni", "Ni", "Ni", "Ni", "Ni", "Ni", "Ge", "Ni", "Ni", "Ni", "Ni", "Ni", "Ni", "Ni", "Ni", "Ni", "Ni", "Ni", "Ni", "Ni", "Ni", "Ni", "Ni", "Ni", "Ni", "Ni", "Ni", "Mo", "Mo", "Mo", "Mo", "Mo", "Mo", "Mo", "Mo", "Ni", "Ni", "Ni", "Ni", "Ni", "Ni", "Ni", "Ni", "Ni", "Ni", "Ni", "Ni", "Ni", "Ni", "Ni", "Ni", "Ni", "Ni", "Ni", "Ni", "Ni", "Ni", "Ni", "Ni", "Ni", "Ni", "Ni", "Ni", "Ni", "Ni", "Ni", "Ni", "Mo", "Mo", "Mo", "Mo", "Mo", "Mo", "Mo", "Mo", "Ni", "Ni", "Ni", "Ni", "Ni", "Ni", "Ni", "Ni", "Ni", "Ni", "Ni", "Ni", "Ni", "Ni", "Ni", "Ni", "Ni", "Ni", "Ni", "Ni", "Ni", "Ni", "Ni", "Ni", "Ni", "Ni", "Ni", "Ni", "Ni", "Ni", "Ni", "Ni"], "cartesian_positions_angstrom": [[-5.676, 0.456, -15.892], [-9.214, 1.184, -15.895], [-10.689, -6.604, -15.884], [-4.691, -3.756, -15.91], [-3.661, -8.05, -15.864], [-8.23, -3.045, -15.879], [-7.2, -7.332, -15.869], [-2.161, -0.239, -15.849], [-6.737, -4.959, -15.162], [-5.721, -9.214, -15.106], [-4.224, -1.427, -15.09], [-3.247, -5.679, -15.079], [-7.803, -0.696, -15.02], [-5.216, 2.8, -15.008], [-8.718, 3.516, -15.032], [-10.262, -4.25, -14.963], [-2.769, -3.33, -14.391], [-6.332, -2.616, -14.351], [-8.804, -6.185, -14.237], [-3.836, 0.881, -14.226], [-5.245, -6.926, -14.226], [-9.803, -1.906, -14.232], [-0.207, 0.149, -14.2], [-7.314, 1.611, -13.921], [-5.984, -0.363, -13.486], [-6.764, 3.862, -13.472], [-4.852, -4.562, -13.494], [-8.283, -3.856, -13.445], [-9.383, 0.522, -13.439], [-2.316, -1.058, -13.356], [-7.322, -8.13, -13.379], [-3.83, -8.77, -13.289], [-1.866, 1.271, -12.94], [-6.848, -5.689, -12.938], [-4.367, -2.292, -12.828], [-3.361, -6.324, -12.734], [-10.385, -5.132, -12.572], [-5.387, 1.982, -12.5], [-8.07, -1.384, -12.441], [-2.267, -3.202, -12.172], [-8.378, 4.578, -12.095], [-4.172, -0.157, -12.095], [-9.836, -2.884, -12.012], [-6.414, -2.946, -12.015], [-8.987, -7.136, -11.965], [-5.53, -7.925, -11.679], [-7.971, -0.166, -10.411], [-6.088, 1.519, -10.254], [-3.985, -5.742, -10.22], [-1.93, -4.347, -10.024], [-6.057, -4.35, -10.019], [-8.11, -5.793, -9.985], [-10.044, -4.286, -9.954], [-4.076, -11.3, -9.932], [-5.996, -9.798, -9.915], [-4.047, 0.254, -9.73], [-8.0, -1.339, -8.147], [-6.064, 2.786, -8.093], [-1.981, -2.867, -8.046], [-3.979, -7.042, -8.067], [-6.053, -2.854, -8.033], [-8.023, 4.236, -7.988], [-4.002, -1.481, -8.003], [-10.005, -2.779, -7.999], [-8.067, -7.154, -7.963], [-5.981, -8.424, -7.923], [-6.02, -4.257, -6.02], [-6.02, 1.419, -6.02], [-2.007, -4.257, -6.02], [-2.007, 1.419, -6.02], [-10.033, -4.257, -6.02], [-4.013, 0.0, -6.02], [-8.027, -5.676, -6.02], [0.0, 0.0, -6.02], [-4.013, -5.676, -6.02], [-8.027, 0.0, -6.02], [-4.013, -1.419, -4.013], [-8.027, -7.095, -4.013], [-8.027, 4.257, -4.013], [-4.013, -7.095, -4.013], [-8.027, -1.419, -4.013], [-6.02, -8.514, -4.013], [-6.02, -2.838, -4.013], [-10.033, -2.838, -4.013], [-2.007, -2.838, -4.013], [-6.02, 2.838, -4.013], [-2.007, 1.419, -2.007], [-6.02, -4.257, -2.007], [-10.033, -4.257, -2.007], [-2.007, -4.257, -2.007], [-6.02, 1.419, -2.007], [-4.013, -5.676, -2.007], [-4.013, 0.0, -2.007], [-8.027, 0.0, -2.007], [0.0, 0.0, -2.007], [-8.027, -5.676, -2.007], [-4.013, -7.095, 0.0], [-4.013, -1.419, 0.0], [-8.027, -1.419, 0.0], [-8.027, 4.257, 0.0], [-8.027, -7.095, 0.0], [-2.007, -2.838, 0.0], [-6.02, -8.514, 0.0], [-6.02, 2.838, 0.0], [-10.033, -2.838, 0.0], [-6.02, -2.838, 0.0], [-2.007, -4.257, 2.007], [-2.007, 1.419, 2.007], [-6.02, 1.419, 2.007], [-10.033, -4.257, 2.007], [-6.02, -4.257, 2.007], [0.0, 0.0, 2.007], [-4.013, -5.676, 2.007], [-8.027, -5.676, 2.007], [-8.027, 0.0, 2.007], [-4.013, 0.0, 2.007], [-8.027, 4.257, 4.013], [-4.013, -7.095, 4.013], [-8.027, -7.095, 4.013], [-8.027, -1.419, 4.013], [-4.013, -1.419, 4.013], [-10.033, -2.838, 4.013], [-2.007, -2.838, 4.013], [-6.02, -2.838, 4.013], [-6.02, 2.838, 4.013], [-6.02, -8.514, 4.013], [-10.033, -4.257, 6.02], [-2.007, -4.257, 6.02], [-6.02, -4.257, 6.02], [-6.02, 1.419, 6.02], [-2.007, 1.419, 6.02], [-8.027, 0.0, 6.02], [0.0, 0.0, 6.02], [-4.013, 0.0, 6.02], [-8.027, -5.676, 6.02], [-4.013, -5.676, 6.02], [-6.01, -8.45, 8.001], [-8.041, -7.094, 8.002], [-6.014, 2.832, 7.999], [-4.003, -1.474, 8.017], [-8.014, -1.445, 8.027], [-10.057, -2.803, 8.015], [-1.982, -2.85, 8.024], [-8.003, 4.233, 8.041], [-6.006, -2.852, 8.036], [-3.996, -7.027, 8.058], [-2.034, 1.248, 9.801], [-8.066, -5.491, 9.836], [-5.981, 1.258, 9.877], [-1.933, -4.256, 10.06], [-8.023, -0.089, 10.1], [-4.04, -5.56, 10.082], [-0.044, -0.122, 10.116], [-4.031, -0.186, 10.111], [-10.111, -4.07, 10.133], [-6.052, -4.098, 10.166], [-3.619, -7.094, 11.985], [-7.436, -6.348, 12.043], [-8.126, -1.772, 12.054], [-4.652, -2.31, 12.122], [-1.217, -3.045, 12.126], [-5.72, 1.955, 12.193], [-2.162, 1.321, 12.232], [-10.714, -5.342, 12.358], [-10.089, -3.069, 12.346], [-6.61, -3.628, 12.436], [-0.742, -0.742, 12.46], [-3.298, -4.356, 12.533], [-4.184, -0.067, 12.546], [-7.774, 0.595, 12.646], [-5.737, -7.758, 12.81], [-9.379, -7.185, 12.918], [-9.828, -0.64, 13.412], [-6.284, -1.252, 13.499], [-2.761, -1.97, 13.51], [-5.295, -5.431, 13.518], [-8.696, -4.838, 13.502], [-4.257, -9.728, 13.548], [-7.375, 2.962, 13.538], [-3.809, 2.326, 13.538], [-9.407, 1.667, 14.302], [-8.324, -2.541, 14.295], [-4.824, -3.2, 14.32], [-5.851, 0.987, 14.331], [-2.321, 0.301, 14.337], [-3.812, -7.492, 14.344], [-7.374, -6.787, 14.406], [-10.933, -6.112, 14.472], [-3.406, -5.152, 15.061], [-10.375, -3.731, 15.06], [-7.929, -0.18, 15.05], [-6.872, -4.43, 15.088], [-4.377, -0.876, 15.07], [-0.902, -1.614, 15.105], [-5.911, -8.7, 15.131], [-5.436, 3.333, 15.174], [-9.936, -1.392, 15.876], [-6.448, -2.082, 15.897], [-7.486, 2.145, 15.928], [-2.935, -2.805, 15.915], [-3.945, 1.434, 15.931], [-8.963, -5.635, 15.929], [-4.456, -10.603, 15.946], [-5.449, -6.386, 16.014], [-3.971, -8.277, 16.692], [-7.528, -7.576, 16.733], [-2.491, -0.464, 16.711], [-7.015, 4.483, 16.764], [-6.01, 0.245, 16.693], [-4.99, -4.005, 16.701], [-9.528, 0.946, 16.691], [-8.491, -3.3, 16.684], [-3.526, -5.923, 17.496], [-7.055, -5.209, 17.506], [-6.052, -9.462, 17.519], [-10.555, -4.495, 17.502], [-5.567, 2.572, 17.532], [-4.541, -1.658, 17.497], [-1.042, -2.382, 17.515], [-8.052, -0.946, 17.493], [-5.594, -7.143, 18.319], [-9.114, -6.43, 18.307], [-4.101, 0.667, 18.306], [-0.589, -0.045, 18.316], [-7.619, 1.373, 18.31], [-6.598, -2.878, 18.288], [-3.094, -3.593, 18.304], [-10.102, -2.162, 18.283], [-5.144, -4.789, 19.092], [-8.654, -4.071, 19.086], [-7.663, -8.334, 19.101], [-4.134, -9.035, 19.085], [-7.16, 3.724, 19.118], [-6.152, -0.529, 19.091], [-2.642, -1.238, 19.102], [-9.66, 0.181, 19.103], [-7.207, -5.987, 19.904], [-10.712, -5.274, 19.893], [-5.707, 1.808, 19.912], [-2.188, 1.108, 19.894], [-1.19, -3.15, 19.907], [-8.202, -1.732, 19.891], [-4.694, -2.445, 19.895], [-3.676, -6.696, 19.899], [-5.749, -7.901, 20.699], [-9.263, -7.191, 20.708], [-4.249, -0.099, 20.705], [-0.733, -0.805, 20.721], [-7.757, 0.606, 20.715], [-6.746, -3.648, 20.701], [-3.241, -4.358, 20.72], [-10.254, -2.928, 20.695], [-5.299, -5.554, 21.497], [-8.793, -4.84, 21.489], [-3.803, 2.255, 21.491], [-4.288, -9.796, 21.48], [-7.304, 2.954, 21.512], [-6.296, -1.3, 21.494], [-2.798, -2.006, 21.51], [-9.799, -0.595, 21.52], [-7.353, -6.768, 22.289], [-10.86, -6.053, 22.286], [-5.86, 1.02, 22.306], [-2.347, 0.346, 22.263], [-9.356, 1.746, 22.287], [-8.338, -2.519, 22.295], [-4.851, -3.232, 22.313], [-3.843, -7.468, 22.288], [-6.894, -4.442, 23.151], [-10.392, -3.696, 23.066], [-5.408, 3.378, 23.095], [-5.915, -8.669, 23.079], [-0.882, -1.602, 23.097], [-7.893, -0.184, 23.132], [-4.411, -0.871, 23.105], [-3.385, -5.15, 23.126]]}}, {"contact_face": "(101)", "contact_strains_percent": [0.2, 0.1], "area_angstrom2": 113.9, "formula": "Ge131Mo24Ni123", "electron_barrier_eV": 0.57, "hole_barrier_eV": 0.08, "interface_energy_J_per_m2": 0.64, "rough_electron_barriers_at_the_semiconductors_upper_and_lower_faces_from_the_field_in_its_middle_eV": [0.51, 0.64], "k_mesh": [6, 2, 1], "largest_force_eV_per_angstrom": 0.09, "relaxation_settled": true, "thickest_mixed_layer_angstrom": 2.3, "contact_atoms": 147, "contact_atoms_over_3.6_angstrom_from_the_semiconductors": 87, "structure_from_the_learned_potential": {"lattice_angstrom": [[0.0, 5.676, 0.0], [-20.067, 0.0, 0.0], [-8.892, -1.345, 40.065]], "species": ["Ni", "Ni", "Ni", "Ni", "Ni", "Ni", "Mo", "Mo", "Mo", "Mo", "Mo", "Mo", "Ni", "Ni", "Ni", "Ni", "Ni", "Ni", "Ni", "Ni", "Ni", "Ni", "Ni", "Ni", "Ni", "Ni", "Ni", "Ni", "Ni", "Ni", "Ni", "Ni", "Ni", "Ni", "Ge", "Ni", "Ge", "Ge", "Ge", "Ge", "Ge", "Ge", "Ge", "Ge", "Ni", "Ge", "Ni", "Ge", "Ni", "Ge", "Ge", "Ge", "Ge", "Ge", "Ge", "Ge", "Ge", "Ge", "Ge", "Ge", "Ge", "Ge", "Ge", "Ge", "Ge", "Ge", "Ge", "Ge", "Ge", "Ge", "Ge", "Ge", "Ge", "Ge", "Ge", "Ge", "Ge", "Ge", "Ge", "Ge", "Ge", "Ge", "Ge", "Ge", "Ge", "Ge", "Ge", "Ge", "Ge", "Ge", "Ge", "Ge", "Ge", "Ge", "Ge", "Ge", "Ge", "Ge", "Ge", "Ge", "Ge", "Ge", "Ge", "Ge", "Ge", "Ge", "Ge", "Ge", "Ge", "Ge", "Ge", "Ge", "Ge", "Ge", "Ge", "Ge", "Ge", "Ge", "Ge", "Ge", "Ge", "Ge", "Ge", "Ge", "Ge", "Ge", "Ge", "Ge", "Ge", "Ge", "Ge", "Ge", "Ge", "Ge", "Ge", "Ge", "Ge", "Ge", "Ge", "Ge", "Ge", "Ge", "Ge", "Ge", "Ge", "Ge", "Ge", "Ge", "Ge", "Ge", "Ge", "Ge", "Ge", "Ge", "Ge", "Ge", "Ge", "Ge", "Ge", "Ge", "Ge", "Ni", "Ge", "Ge", "Ge", "Ge", "Ge", "Ge", "Ge", "Ge", "Ni", "Ni", "Ni", "Ni", "Ni", "Ni", "Ni", "Ni", "Ni", "Ni", "Ni", "Ni", "Ni", "Ni", "Ni", "Ni", "Ni", "Ni", "Ni", "Ni", "Ni", "Ni", "Ni", "Ni", "Mo", "Mo", "Mo", "Mo", "Mo", "Mo", "Ni", "Ni", "Ni", "Ni", "Ni", "Ni", "Ni", "Ni", "Ni", "Ni", "Ni", "Ni", "Ni", "Ni", "Ni", "Ni", "Ni", "Ni", "Ni", "Ni", "Ni", "Ni", "Ni", "Ni", "Mo", "Mo", "Mo", "Mo", "Mo", "Mo", "Ni", "Ni", "Ni", "Ni", "Ni", "Ni", "Ni", "Ni", "Ni", "Ni", "Ni", "Ni", "Ni", "Ni", "Ni", "Ni", "Ni", "Ni", "Ni", "Ni", "Ni", "Ni", "Ni", "Ni", "Mo", "Mo", "Mo", "Mo", "Mo", "Mo", "Ni", "Ni", "Ni", "Ni", "Ni", "Ni", "Ni", "Ni", "Ni", "Ni", "Ni", "Ni", "Ni", "Ni", "Ni", "Ni", "Ni", "Ni"], "cartesian_positions_angstrom": [[-1.358, 3.771, -16.041], [-4.704, 0.973, -16.065], [-11.385, 0.971, -15.998], [-8.048, 3.81, -16.027], [-14.73, 3.798, -15.949], [-18.074, 0.951, -15.951], [-15.668, 1.516, -15.428], [-19.029, 4.33, -15.438], [-5.664, 4.376, -15.484], [-12.356, 4.326, -15.412], [-9.025, 1.536, -15.414], [-2.32, 1.536, -15.418], [-6.601, 2.111, -14.944], [-9.937, 4.954, -14.855], [-3.307, 4.963, -14.878], [-20.013, 2.084, -14.803], [-16.635, 4.955, -14.742], [-13.305, 2.107, -14.709], [-0.936, 5.45, -14.366], [-4.252, 2.606, -14.249], [-7.573, 5.517, -14.237], [-14.225, 5.472, -14.16], [-10.921, 2.653, -14.155], [-17.589, 2.579, -14.074], [-11.852, 0.354, -13.69], [-2.0, 3.352, -13.673], [-5.187, 0.4, -13.676], [-18.629, 0.336, -13.604], [-15.245, 3.272, -13.581], [-8.577, 3.263, -13.607], [-6.148, 3.808, -13.088], [-19.624, 3.767, -13.008], [-2.747, 0.894, -12.931], [-12.793, 3.896, -12.846], [-15.716, 1.058, -12.798], [-9.466, 1.029, -12.811], [-7.08, 1.662, -12.691], [-10.458, 4.444, -12.56], [-3.92, 4.364, -12.53], [-17.251, 4.416, -12.452], [-0.513, -0.035, -12.132], [-11.96, 1.912, -12.052], [-18.636, 2.002, -11.984], [-7.915, 4.813, -11.976], [-4.82, 2.095, -11.934], [-1.22, 2.487, -11.795], [-13.597, 0.185, -11.64], [-14.693, 3.758, -11.364], [-16.02, 5.589, -10.548], [-3.882, 0.182, -10.371], [-11.836, 5.177, -10.312], [-10.075, 1.314, -10.238], [-14.485, 1.614, -10.053], [-5.992, 1.568, -10.045], [-17.822, 1.213, -9.831], [-7.954, 0.104, -9.777], [-20.031, 0.077, -9.708], [-1.923, 1.541, -9.68], [-16.044, 4.502, -8.298], [-4.052, 4.457, -8.16], [-10.094, 2.733, -8.132], [-12.076, 4.173, -8.052], [-5.967, 2.912, -8.0], [-17.921, 2.866, -8.01], [-14.151, 2.874, -7.973], [-8.067, 4.171, -7.959], [-20.02, 4.14, -7.933], [-2.098, 3.017, -7.839], [-14.047, 1.419, -6.02], [-10.033, 1.419, -6.02], [-6.02, 1.419, -6.02], [-2.007, 1.419, -6.02], [-18.06, 1.419, -6.02], [-12.04, 0.0, -6.02], [-8.027, 0.0, -6.02], [-4.013, 0.0, -6.02], [0.0, 0.0, -6.02], [-16.053, 0.0, -6.02], [-12.04, 4.257, -4.013], [-8.027, 4.257, -4.013], [-4.013, 4.257, -4.013], [0.0, 4.257, -4.013], [-16.053, 4.257, -4.013], [-10.033, 2.838, -4.013], [-6.02, 2.838, -4.013], [-2.007, 2.838, -4.013], [-18.06, 2.838, -4.013], [-14.047, 2.838, -4.013], [-10.033, 1.419, -2.007], [-6.02, 1.419, -2.007], [-2.007, 1.419, -2.007], [-18.06, 1.419, -2.007], [-14.047, 1.419, -2.007], [-8.027, 0.0, -2.007], [-4.013, 0.0, -2.007], [0.0, 0.0, -2.007], [-16.053, 0.0, -2.007], [-12.04, 0.0, -2.007], [-8.027, 4.257, 0.0], [-4.013, 4.257, 0.0], [0.0, 4.257, 0.0], [-16.053, 4.257, 0.0], [-12.04, 4.257, 0.0], [-6.02, 2.838, 0.0], [-2.007, 2.838, 0.0], [-18.06, 2.838, 0.0], [-14.047, 2.838, 0.0], [-10.033, 2.838, 0.0], [-6.02, 1.419, 2.007], [-2.007, 1.419, 2.007], [-18.06, 1.419, 2.007], [-14.047, 1.419, 2.007], [-10.033, 1.419, 2.007], [-4.013, 0.0, 2.007], [0.0, 0.0, 2.007], [-16.053, 0.0, 2.007], [-12.04, 0.0, 2.007], [-8.027, 0.0, 2.007], [-4.013, 4.257, 4.013], [0.0, 4.257, 4.013], [-16.053, 4.257, 4.013], [-12.04, 4.257, 4.013], [-8.027, 4.257, 4.013], [-2.007, 2.838, 4.013], [-18.06, 2.838, 4.013], [-14.047, 2.838, 4.013], [-10.033, 2.838, 4.013], [-6.02, 2.838, 4.013], [-2.007, 1.419, 6.02], [-18.06, 1.419, 6.02], [-14.047, 1.419, 6.02], [-10.033, 1.419, 6.02], [-6.02, 1.419, 6.02], [0.0, 0.0, 6.02], [-16.053, 0.0, 6.02], [-12.04, 0.0, 6.02], [-8.027, 0.0, 6.02], [-4.013, 0.0, 6.02], [-3.913, 4.148, 7.922], [-6.019, 2.941, 7.968], [-14.047, 2.863, 7.972], [-16.086, 4.192, 7.976], [-10.066, 2.891, 8.008], [-18.1, 2.823, 8.026], [-8.053, 4.317, 8.07], [-0.036, 4.253, 8.083], [-12.066, 4.293, 8.077], [-1.951, 2.681, 8.213], [-4.024, 5.644, 9.789], [-14.078, 1.365, 9.866], [-5.93, 1.5, 9.908], [-16.026, 5.594, 9.957], [-8.039, 0.213, 9.995], [-10.181, 1.494, 10.014], [-18.031, 1.385, 10.028], [-20.025, 5.603, 10.185], [-12.099, 5.64, 10.182], [-2.071, 1.335, 10.528], [-4.567, 4.892, 12.035], [-14.631, 2.254, 12.068], [-10.966, 2.596, 12.127], [-1.025, 5.222, 12.159], [-17.643, 2.528, 12.22], [-15.55, 4.536, 12.192], [-7.512, 5.326, 12.311], [-5.285, 1.733, 12.355], [-1.838, 2.997, 12.747], [-11.883, 0.04, 12.818], [-18.859, 0.095, 12.946], [-8.506, 2.968, 12.99], [-3.02, 0.857, 13.116], [-12.954, 3.574, 13.172], [-16.28, 0.833, 13.217], [-6.179, 3.661, 13.246], [-19.63, 3.549, 13.255], [-9.547, 0.771, 13.26], [-17.281, 4.215, 13.824], [-10.482, 4.134, 13.856], [-0.585, 1.313, 13.907], [-7.131, 1.321, 13.903], [-3.734, 4.056, 13.919], [-13.819, 1.199, 13.889], [-11.495, 1.892, 14.424], [-18.23, 1.892, 14.462], [-1.475, 4.774, 14.497], [-14.867, 4.748, 14.459], [-8.144, 4.771, 14.545], [-4.802, 1.943, 14.607], [-15.814, 2.46, 15.042], [-5.738, 5.296, 15.112], [-2.431, 2.433, 15.13], [-12.478, 5.24, 15.09], [-9.128, 2.447, 15.19], [-19.195, 5.283, 15.198], [-3.385, 0.183, 15.673], [-13.443, 3.002, 15.634], [-0.055, 3.019, 15.709], [-10.079, 0.188, 15.699], [-16.765, 0.192, 15.684], [-6.723, 3.039, 15.755], [-17.726, 3.584, 16.25], [-11.043, 3.574, 16.259], [-7.679, 0.758, 16.303], [-14.389, 0.743, 16.251], [-1.011, 0.749, 16.315], [-4.339, 3.607, 16.316], [-1.978, 4.148, 16.899], [-5.322, 1.308, 16.922], [-8.676, 4.156, 16.912], [-12.019, 1.302, 16.84], [-15.36, 4.143, 16.843], [-18.705, 1.319, 16.891], [-6.287, 4.741, 17.501], [-9.643, 1.887, 17.501], [-12.984, 4.724, 17.443], [-16.323, 1.902, 17.444], [-19.677, 4.73, 17.516], [-2.948, 1.895, 17.494], [-3.914, 5.296, 18.098], [-7.267, 2.452, 18.111], [-10.618, 5.287, 18.071], [-13.952, 2.453, 18.039], [-17.3, 5.29, 18.062], [-0.582, 2.454, 18.103], [-1.544, 0.182, 18.702], [-4.879, 3.021, 18.709], [-8.228, 0.182, 18.696], [-11.573, 3.017, 18.653], [-14.913, 0.181, 18.647], [-18.259, 3.024, 18.674], [-2.497, 3.585, 19.292], [-5.838, 0.748, 19.302], [-9.184, 3.582, 19.276], [-12.525, 0.748, 19.233], [-15.871, 3.589, 19.239], [-19.219, 0.753, 19.277], [-0.13, 4.144, 19.892], [-3.472, 1.307, 19.897], [-6.812, 4.145, 19.891], [-10.163, 1.301, 19.871], [-13.502, 4.146, 19.832], [-16.847, 1.309, 19.848], [-4.439, 4.732, 20.5], [-7.782, 1.89, 20.492], [-11.125, 4.728, 20.456], [-14.467, 1.899, 20.426], [-17.817, 4.739, 20.46], [-1.1, 1.894, 20.499], [-2.071, 5.287, 21.098], [-5.411, 2.447, 21.105], [-8.753, 5.285, 21.072], [-12.1, 2.455, 21.046], [-15.444, 5.293, 21.034], [-18.79, 2.456, 21.069], [-19.752, 0.186, 21.669], [-3.028, 3.022, 21.688], [-6.37, 0.177, 21.693], [-9.716, 3.016, 21.653], [-13.052, 0.186, 21.623], [-16.406, 3.024, 21.633], [-0.642, 3.585, 22.28], [-3.982, 0.747, 22.29], [-7.319, 3.582, 22.271], [-10.674, 0.739, 22.246], [-14.014, 3.593, 22.211], [-17.367, 0.755, 22.251], [-18.34, 4.153, 22.852], [-1.63, 1.295, 22.905], [-4.96, 4.13, 22.905], [-8.302, 1.289, 22.875], [-11.648, 4.146, 22.848], [-14.993, 1.314, 22.797], [-2.574, 4.726, 23.504], [-5.922, 1.889, 23.52], [-9.256, 4.726, 23.436], [-12.62, 1.897, 23.426], [-15.971, 4.736, 23.42], [-19.308, 1.898, 23.465]]}, "structure_relaxed_in_r2scan": {"lattice_angstrom": [[0.0, 5.676, 0.0], [-20.067, 0.0, 0.0], [-8.896, -1.341, 40.046]], "species": ["Ni", "Ni", "Ni", "Ni", "Ni", "Ni", "Mo", "Mo", "Mo", "Mo", "Mo", "Mo", "Ni", "Ni", "Ni", "Ni", "Ni", "Ni", "Ni", "Ni", "Ni", "Ni", "Ni", "Ni", "Ni", "Ni", "Ni", "Ni", "Ni", "Ni", "Ni", "Ni", "Ni", "Ni", "Ge", "Ni", "Ge", "Ge", "Ge", "Ge", "Ge", "Ge", "Ge", "Ge", "Ni", "Ge", "Ni", "Ge", "Ni", "Ge", "Ge", "Ge", "Ge", "Ge", "Ge", "Ge", "Ge", "Ge", "Ge", "Ge", "Ge", "Ge", "Ge", "Ge", "Ge", "Ge", "Ge", "Ge", "Ge", "Ge", "Ge", "Ge", "Ge", "Ge", "Ge", "Ge", "Ge", "Ge", "Ge", "Ge", "Ge", "Ge", "Ge", "Ge", "Ge", "Ge", "Ge", "Ge", "Ge", "Ge", "Ge", "Ge", "Ge", "Ge", "Ge", "Ge", "Ge", "Ge", "Ge", "Ge", "Ge", "Ge", "Ge", "Ge", "Ge", "Ge", "Ge", "Ge", "Ge", "Ge", "Ge", "Ge", "Ge", "Ge", "Ge", "Ge", "Ge", "Ge", "Ge", "Ge", "Ge", "Ge", "Ge", "Ge", "Ge", "Ge", "Ge", "Ge", "Ge", "Ge", "Ge", "Ge", "Ge", "Ge", "Ge", "Ge", "Ge", "Ge", "Ge", "Ge", "Ge", "Ge", "Ge", "Ge", "Ge", "Ge", "Ge", "Ge", "Ge", "Ge", "Ge", "Ge", "Ge", "Ge", "Ge", "Ge", "Ge", "Ge", "Ge", "Ge", "Ge", "Ni", "Ge", "Ge", "Ge", "Ge", "Ge", "Ge", "Ge", "Ge", "Ni", "Ni", "Ni", "Ni", "Ni", "Ni", "Ni", "Ni", "Ni", "Ni", "Ni", "Ni", "Ni", "Ni", "Ni", "Ni", "Ni", "Ni", "Ni", "Ni", "Ni", "Ni", "Ni", "Ni", "Mo", "Mo", "Mo", "Mo", "Mo", "Mo", "Ni", "Ni", "Ni", "Ni", "Ni", "Ni", "Ni", "Ni", "Ni", "Ni", "Ni", "Ni", "Ni", "Ni", "Ni", "Ni", "Ni", "Ni", "Ni", "Ni", "Ni", "Ni", "Ni", "Ni", "Mo", "Mo", "Mo", "Mo", "Mo", "Mo", "Ni", "Ni", "Ni", "Ni", "Ni", "Ni", "Ni", "Ni", "Ni", "Ni", "Ni", "Ni", "Ni", "Ni", "Ni", "Ni", "Ni", "Ni", "Ni", "Ni", "Ni", "Ni", "Ni", "Ni", "Mo", "Mo", "Mo", "Mo", "Mo", "Mo", "Ni", "Ni", "Ni", "Ni", "Ni", "Ni", "Ni", "Ni", "Ni", "Ni", "Ni", "Ni", "Ni", "Ni", "Ni", "Ni", "Ni", "Ni"], "cartesian_positions_angstrom": [[-1.366, 3.781, -16.038], [-4.698, 0.982, -16.051], [-11.38, 0.965, -15.982], [-8.042, 3.81, -16.025], [-14.733, 3.792, -15.95], [-18.067, 0.956, -15.953], [-15.656, 1.505, -15.419], [-19.02, 4.33, -15.438], [-5.66, 4.369, -15.465], [-12.355, 4.321, -15.404], [-9.016, 1.527, -15.4], [-2.304, 1.532, -15.409], [-6.594, 2.104, -14.942], [-9.941, 4.949, -14.85], [-3.295, 4.961, -14.878], [-20.002, 2.098, -14.82], [-16.608, 4.934, -14.78], [-13.304, 2.1, -14.687], [-0.901, 5.462, -14.362], [-4.228, 2.604, -14.234], [-7.552, 5.513, -14.225], [-14.208, 5.473, -14.164], [-10.923, 2.64, -14.158], [-17.567, 2.573, -14.071], [-11.855, 0.361, -13.656], [-1.978, 3.381, -13.664], [-5.167, 0.394, -13.678], [-18.55, 0.329, -13.608], [-15.221, 3.274, -13.566], [-8.559, 3.266, -13.618], [-6.134, 3.786, -13.066], [-19.583, 3.797, -13.018], [-2.715, 0.896, -12.96], [-12.813, 3.881, -12.842], [-15.801, 1.01, -12.82], [-9.458, 1.013, -12.81], [-7.095, 1.663, -12.691], [-10.46, 4.432, -12.555], [-3.907, 4.367, -12.535], [-17.221, 4.393, -12.467], [-0.425, 0.024, -12.139], [-11.893, 1.94, -12.019], [-18.666, 2.004, -11.976], [-7.913, 4.796, -11.986], [-4.831, 2.046, -11.915], [-1.17, 2.474, -11.81], [-13.588, 0.204, -11.662], [-14.697, 3.746, -11.344], [-15.998, 5.589, -10.554], [-3.87, 0.142, -10.346], [-11.831, 5.183, -10.313], [-10.121, 1.35, -10.177], [-14.487, 1.613, -10.051], [-5.995, 1.539, -10.017], [-17.814, 1.216, -9.835], [-7.991, 0.138, -9.809], [-20.015, 0.044, -9.702], [-1.905, 1.523, -9.699], [-16.036, 4.488, -8.284], [-4.055, 4.446, -8.145], [-10.111, 2.767, -8.094], [-12.097, 4.196, -8.052], [-5.987, 2.925, -8.003], [-17.92, 2.861, -8.007], [-14.147, 2.863, -7.966], [-8.087, 4.2, -7.977], [-20.023, 4.12, -7.92], [-2.104, 2.995, -7.849], [-14.047, 1.419, -6.02], [-10.033, 1.419, -6.02], [-6.02, 1.419, -6.02], [-2.007, 1.419, -6.02], [-18.06, 1.419, -6.02], [-12.04, 0.0, -6.02], [-8.027, 0.0, -6.02], [-4.013, 0.0, -6.02], [0.0, 0.0, -6.02], [-16.053, 0.0, -6.02], [-12.04, 4.257, -4.013], [-8.027, 4.257, -4.013], [-4.013, 4.257, -4.013], [0.0, 4.257, -4.013], [-16.053, 4.257, -4.013], [-10.033, 2.838, -4.013], [-6.02, 2.838, -4.013], [-2.007, 2.838, -4.013], [-18.06, 2.838, -4.013], [-14.047, 2.838, -4.013], [-10.033, 1.419, -2.007], [-6.02, 1.419, -2.007], [-2.007, 1.419, -2.007], [-18.06, 1.419, -2.007], [-14.047, 1.419, -2.007], [-8.027, 0.0, -2.007], [-4.013, 0.0, -2.007], [0.0, 0.0, -2.007], [-16.053, 0.0, -2.007], [-12.04, 0.0, -2.007], [-8.027, 4.257, 0.0], [-4.013, 4.257, 0.0], [0.0, 4.257, 0.0], [-16.053, 4.257, 0.0], [-12.04, 4.257, 0.0], [-6.02, 2.838, 0.0], [-2.007, 2.838, 0.0], [-18.06, 2.838, 0.0], [-14.047, 2.838, 0.0], [-10.033, 2.838, 0.0], [-6.02, 1.419, 2.007], [-2.007, 1.419, 2.007], [-18.06, 1.419, 2.007], [-14.047, 1.419, 2.007], [-10.033, 1.419, 2.007], [-4.013, 0.0, 2.007], [0.0, 0.0, 2.007], [-16.053, 0.0, 2.007], [-12.04, 0.0, 2.007], [-8.027, 0.0, 2.007], [-4.013, 4.257, 4.013], [0.0, 4.257, 4.013], [-16.053, 4.257, 4.013], [-12.04, 4.257, 4.013], [-8.027, 4.257, 4.013], [-2.007, 2.838, 4.013], [-18.06, 2.838, 4.013], [-14.047, 2.838, 4.013], [-10.033, 2.838, 4.013], [-6.02, 2.838, 4.013], [-2.007, 1.419, 6.02], [-18.06, 1.419, 6.02], [-14.047, 1.419, 6.02], [-10.033, 1.419, 6.02], [-6.02, 1.419, 6.02], [0.0, 0.0, 6.02], [-16.053, 0.0, 6.02], [-12.04, 0.0, 6.02], [-8.027, 0.0, 6.02], [-4.013, 0.0, 6.02], [-3.911, 4.161, 7.93], [-6.019, 2.947, 7.962], [-14.039, 2.849, 7.976], [-16.069, 4.194, 7.974], [-10.054, 2.879, 8.013], [-18.078, 2.826, 8.016], [-8.053, 4.321, 8.064], [-0.019, 4.244, 8.079], [-12.058, 4.274, 8.073], [-1.946, 2.684, 8.202], [-4.032, 5.638, 9.816], [-14.072, 1.358, 9.876], [-5.933, 1.504, 9.896], [-16.025, 5.605, 9.943], [-8.036, 0.201, 10.009], [-10.169, 1.477, 10.017], [-18.009, 1.399, 10.024], [-20.013, 5.643, 10.144], [-12.088, 5.645, 10.165], [-2.081, 1.358, 10.52], [-4.624, 4.927, 12.064], [-14.653, 2.26, 12.064], [-10.923, 2.624, 12.114], [-1.002, 5.27, 12.132], [-17.637, 2.547, 12.213], [-15.632, 4.486, 12.16], [-7.456, 5.349, 12.328], [-5.371, 1.686, 12.348], [-1.836, 3.016, 12.751], [-11.87, 0.025, 12.804], [-18.823, 0.106, 12.952], [-8.506, 2.98, 12.979], [-3.032, 0.874, 13.124], [-12.948, 3.568, 13.162], [-16.309, 0.8, 13.185], [-6.188, 3.633, 13.261], [-19.634, 3.564, 13.24], [-9.55, 0.771, 13.244], [-17.304, 4.221, 13.853], [-10.48, 4.141, 13.87], [-0.59, 1.321, 13.898], [-7.167, 1.341, 13.937], [-3.74, 4.034, 13.904], [-13.833, 1.179, 13.868], [-11.499, 1.881, 14.388], [-18.232, 1.903, 14.456], [-1.489, 4.779, 14.478], [-14.888, 4.732, 14.434], [-8.137, 4.779, 14.542], [-4.815, 1.938, 14.6], [-15.81, 2.439, 15.037], [-5.742, 5.293, 15.125], [-2.43, 2.437, 15.122], [-12.486, 5.242, 15.081], [-9.135, 2.462, 15.194], [-19.213, 5.297, 15.197], [-3.385, 0.189, 15.654], [-13.443, 3.003, 15.603], [-0.052, 3.029, 15.685], [-10.078, 0.198, 15.673], [-16.775, 0.201, 15.667], [-6.729, 3.048, 15.752], [-17.726, 3.586, 16.25], [-11.046, 3.572, 16.251], [-7.683, 0.757, 16.302], [-14.382, 0.732, 16.234], [-1.015, 0.747, 16.3], [-4.325, 3.602, 16.312], [-1.979, 4.157, 16.88], [-5.323, 1.325, 16.912], [-8.681, 4.179, 16.9], [-12.025, 1.315, 16.816], [-15.357, 4.157, 16.823], [-18.705, 1.334, 16.879], [-6.277, 4.748, 17.499], [-9.648, 1.883, 17.495], [-12.986, 4.714, 17.424], [-16.313, 1.907, 17.434], [-19.68, 4.72, 17.509], [-2.945, 1.887, 17.476], [-3.913, 5.306, 18.082], [-7.272, 2.467, 18.099], [-10.627, 5.298, 18.049], [-13.95, 2.463, 18.018], [-17.302, 5.301, 18.039], [-0.582, 2.457, 18.087], [-1.539, 0.182, 18.691], [-4.882, 3.024, 18.697], [-8.228, 0.185, 18.688], [-11.574, 3.019, 18.643], [-14.914, 0.184, 18.632], [-18.257, 3.026, 18.667], [-2.5, 3.581, 19.279], [-5.84, 0.748, 19.292], [-9.19, 3.583, 19.266], [-12.534, 0.748, 19.218], [-15.871, 3.593, 19.225], [-19.222, 0.749, 19.265], [-0.133, 4.147, 19.885], [-3.474, 1.314, 19.883], [-6.812, 4.157, 19.88], [-10.168, 1.309, 19.859], [-13.505, 4.157, 19.822], [-16.847, 1.318, 19.834], [-4.433, 4.724, 20.483], [-7.783, 1.882, 20.479], [-11.126, 4.724, 20.44], [-14.462, 1.898, 20.407], [-17.815, 4.737, 20.444], [-1.096, 1.883, 20.486], [-2.067, 5.289, 21.086], [-5.406, 2.453, 21.088], [-8.756, 5.29, 21.057], [-12.099, 2.463, 21.035], [-15.444, 5.306, 21.022], [-18.787, 2.456, 21.061], [-19.755, 0.182, 21.659], [-3.023, 3.021, 21.673], [-6.372, 0.18, 21.678], [-9.715, 3.016, 21.637], [-13.056, 0.19, 21.611], [-16.405, 3.025, 21.62], [-0.643, 3.573, 22.278], [-3.988, 0.739, 22.278], [-7.316, 3.576, 22.26], [-10.677, 0.735, 22.234], [-14.016, 3.598, 22.207], [-17.368, 0.749, 22.247], [-18.339, 4.159, 22.835], [-1.636, 1.296, 22.899], [-4.958, 4.138, 22.885], [-8.308, 1.292, 22.858], [-11.648, 4.158, 22.84], [-14.991, 1.329, 22.785], [-2.572, 4.714, 23.493], [-5.914, 1.876, 23.502], [-9.252, 4.715, 23.415], [-12.617, 1.892, 23.416], [-15.967, 4.729, 23.407], [-19.31, 1.879, 23.468]]}}], "notes_on_the_results": {"notes": ["at hole barriers under 0.02 eV the Fermi level is inside r²SCAN's own valence band, whose holes may hold the barrier up", "in 1 of its 2 cells the two crystals have mixed, so the interface isn't abrupt: the barrier there is that of the mixed layer found, and not of the contact's own crystal and face, and the interface energy includes the heat of that reaction, as far as this thin cell and short search let it go"]}, "run_times": ["structure search with the learned potential PET-MAD, 8 runs (162 to 278 atoms): 698 to 2,419 s each on 16 vCPUs (AMD EPYC, Intel Xeon).", "r²SCAN relaxation in our DFT code, 2 runs (276 to 278 atoms): 397 to 489 s each on 60 vCPUs (AMD EPYC, Intel Xeon).", "r²SCAN single point in our DFT code (276 atoms): 2,542 s on 60 vCPUs (Intel Xeon).", "r²SCAN single point in our DFT code (278 atoms): 500 s on 60 vCPUs (AMD EPYC)."]}